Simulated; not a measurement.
{"formula": "CdGa2SnAs4", "space_group": "I-42m", "property": "a calculation that gave no result", "of": {"calculation": "a search for hops corrected by DFT", "settings": {"ion": "As", "by": "vacancy", "directions": 1}}, "method": {"name": "a search for hops corrected by DFT, for the crystal as relaxed in r²SCAN+rVV10", "program": "UPET 0.3.1, and the DFT code"}, "notes": ["The remaining notes are on the crystal's structure and ground state.", "The ground state's two gaps alone don't show whether spin–orbit coupling has inverted the bands.", "With spin–orbit coupling a gap in r²SCAN+rVV10 is usually too narrow, unless the bands are inverted, so it needn't be nearer the real one than the gap without."], "caution": "The crystal's structure or ground state is in some doubt; see the notes after the results.", "structure": {"cell": {"a": 5.852, "c": 11.732}, "sites": [["Cd", "2a", 0, 0, 0], ["Ga", "4d", 0, 0.5, 0.25], ["Sn", "2b", 0, 0, 0.5], ["As", "8i", 0.2502, 0.2502, 0.1346]], "relaxed_in": "r²SCAN+rVV10", "starting_structure": "a calculated one from the Alexandria database"}, "ground_state": {"method": "r²SCAN+rVV10", "program": "dft", "energy_above_hull_meV_per_atom": 24, "magnetic_order": "none"}, "notes_on_the_results": {"notes": ["No barrier is given for As by vacancies, since DFT didn't settle the saddle in 10 steps from the learned potential's structure. The search ran in the learned potential PET-MAD, in a supercell of 64 atoms that repeats every 11.7 Å, with the crystal's lattice held. The vacancy is made by removing As³⁻, against a uniform background charge. The crystal's gap is too narrow to tell whether the vacancy keeps that charge, or passes some of it to the bands. Energies are counted from the vacancy's lowest form, and the potential's values, with the same correction for the cell's size, are in brackets. Those values and all of the potential's other figures below come from structures that the potential relaxed and DFT didn't. The hop calculated in r²SCAN+rVV10 is one of 3.99 Å along ⟨201⟩, with its saddle at 1.73 eV (1.80). DFT's steps broke off before they had settled the saddle at 1.73 eV, so that energy is only the last step's, and is no result. The potential's own energies, on structures that it relaxed and DFT didn't, give 1.80 eV. Taken as they stand, DFT's give a path in the ab plane at 1.73 eV, which includes −0.01 eV for the cell's size, from structures that the potential relaxed and DFT didn't. That figure comes from a run that broke down, so it is no result. In the supercell the potential has 1.82 eV for the saddle that limits its own easiest path, and on the same structures, with no atom moved, a second potential, PET-OMat, has 1.20 eV.", "The remaining notes are on the crystal's structure and ground state.", "In r²SCAN+rVV10, a gap as narrow as this crystal's is often half the real one, or less."]}, "run_times": {"this_calculation": ["The learned potential PET-MAD, relaxations and nudged elastic bands for a vacancy's hops, then single points of the smaller cell in PET-OMat (63 atoms, at least 7 paths, minima and saddles relaxed again with 319 atoms): 12 min on 16 vCPUs (Intel Xeon).", "The learned potential PET-MAD, finite-difference Hessian to precondition DFT's steps, 2 runs (63 atoms): 55 to 58 s each on 4 vCPUs (AMD EPYC).", "r²SCAN+rVV10 single point, 13 runs (63 atoms, 4 k-points, charged cell): 12 to 37 s each on 16 vCPUs, summing to 4.4 min.", "Together these used 4.4 vCPU-hours."]}}